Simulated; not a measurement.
{"property": "core-level binding energies and their shifts (XPS)", "surface": "GaAs(110), with one OH on each top Ga and one H on each top As", "species": "What this step leaves on the surface.", "step": "First ligand exchange, on GaAs(110), with one OH on each top Ga and one H on each top As: SiMe₃(NMe₂) binds at O–H and loses NMe₂ as HNMe₂", "equation": "O–H* + SiMe₃(NMe₂) → O–SiMe₃* + HNMe₂", "notation": "A star marks what is bound to the surface. Me is methyl and NMe₂ is dimethylamido.", "molecules": ["SiMe₃(NMe₂), (dimethylamino)trimethylsilane (DMATMS)", "HNMe₂, dimethylamine"], "structure_from": "r²SCAN+rVV10 in our DFT code relaxed it, after a search with a learned potential. In that functional the step's energy is -0.99 eV, where a negative one is downhill. That doesn't show that the step occurs, and the product may have lower forms.", "series": ["Core levels after a step on several surfaces: SiMe₃(NMe₂) binds at X–H and loses NMe₂ as HNMe₂, changing the surface"], "slab": "The slab was cut from the bulk crystal, with 5 atomic layers and the same ending on its back. That and the lowest 2 atomic layers are held. The best arrangements from annealing with the learned potential PET-MAD-S were at most 0.01 eV lower in DFT. Here its cell has 30 Ga, 30 As, 12 O, 32 H, Si and 3 C in all, on 1.35 nm², which makes 0.74 of the added species per nm². The clean face is metastable, as a rearranged form of a slab of 96 atoms lies about 0.8 eV lower in r²SCAN+rVV10.", "definition": "A binding energy is the energy that takes one electron out of that atom's core shell, with the other electrons relaxed and the nuclei held, as in the main line of an X-ray photoelectron spectrum (XPS). It counts from the clean face's vacuum level, with the substrate's own lines held where they are on the clean face, as spectra are aligned in practice. A measured spectrum counts from the sample's Fermi level, and so lies several eV lower, so it's the distances between the lines here, the substrate's included, that compare with one. A shift is this line less the other, so that a positive one is a higher binding energy. Its initial-state part is the change in the depth of the shell's Kohn–Sham level without a hole, and its final-state part is the rest, which is negative where the hole is better screened. Satellites, multiplets and vibrations are left out.", "method": "Plane-wave PAW DFT in VASP 6.6.1, in r²SCAN, HSE06 and PBEsol, all on that one structure, with a cutoff of 450 eV, real-space projectors, Gaussian smearing of 0.05 eV, a shifted 2×2 mesh, and the Coulomb kernel cut off across the vacuum. The PAW files are Ga_d, As_GW, O, H, Si_GW and C. Each energy is the difference of two self-consistent total energies, with and without the hole (ΔSCF). The hole is spherical and has no spin, and the rest of the core is frozen. The runs have no spin. The electron leaves the slab. Our own classical correction turns the thin slab, with a hole in every cell, into a thick solid with one hole. It treats the hole as a charge in a layered dielectric (after Komsa and Pasquarello, Phys. Rev. Lett. 110, 095505, 2013), whose permittivity is the slab's own answer to a field in r²SCAN. With a hole the bands' fillings are held, with few or no empty bands, so VASP's warnings of too few bands and of their order are expected. The energy is minimised until a step gains under 3 meV, or for at most 16 steps (twice, if those still gain over 30), in PBEsol from the ground state's orbitals, and then in each other functional from the last one's. That aims at the state which grows out of the ground state, though where the hole pulls an empty level down, electrons can drift into it. HSE06 took one point of that mesh, plus r²SCAN's change from there to the whole mesh. Charges are Bader's, from critic2, and count the hole's own. They're only a rough guide to a shift, since a hole makes its atom's basin swell, and the border between two atoms of one element moves easily. So a species' gain of Bader electrons overstates what the hole draws from the slab, most of all where its atom is bonded to the surface. A bond here is a distance within about 0.4 Å of the sum of two covalent radii. For H that is 0.3 Å, so a line's fragment may be named without an H that bridges to the surface.", "scale": "The calculation gives only differences, so each functional is made to match one measured line of each element, which no shift depends on: Si 2p3/2 at 107.1 eV in SiH4 gas (our estimate from the 107.3 eV that Ozaki et al., 2016 give for Si 2p, which we take for the doublet's centre); C 1s at 290.84 eV in CH4 gas (as given by Wang and Chong, 2025); O 1s at 539.9 eV in H2O gas (as given by Ozaki et al., 2016); As 3d5/2 at 41.7 eV from the Fermi level in arsenic (as given by the X-Ray Data Booklet), with HSE06 made to match r²SCAN on AsH3 gas instead; Ga 2p3/2 at 1116.4 eV from the Fermi level in gallium (as given by the X-Ray Data Booklet), with HSE06 made to match r²SCAN on GaMe3 gas instead. ", "known_errors": "Our lab check was on bare and ended faces of Si, Ge, diamond and SiC, small organic molecules on Si and Ge, and bare III–V faces. r²SCAN missed 31 measured shifts between two lines of one element in one sample by 0.12 eV on average, or 25% of their mean size (HSE06 by 0.12 eV and PBEsol by 0.14 eV), and by 0.6 at most, and had the right sign in 24 of the 25 of 0.2 eV or more. It missed 6 distances between lines of unlike elements by 0.17 eV on average, or 0.06% (HSE06 by 0.16 eV and PBEsol by 0.24 eV), and by 0.3 at most. In a change of those from one species or surface to another it missed by 0.23 eV, or 25% of the changes' mean size. That met our own marks. It had no case like this one, with such a species on this sort of substrate, so these values' errors may be larger. The scale of As and Ga is set in a metallic crystal, and carries over to other materials less well. On such scales r²SCAN's binding energies of gases were off from measurements by -0.1 to +0.1 eV for Sn, -1.2 to -0.3 eV for Ti, -1.1 to -0.3 eV for Cr, +0.3 to +0.4 eV for Fe and +0.2 to +0.9 eV for Co (at most 0.3%), and no other element was tested. A distance between such a line and another element's has that error too, and shifts between like compounds should be surer. On the molecules by which we chose the PAW files, r²SCAN's shifts differed on average from those of all-electron PySCF, whose whole core relaxes, by 0.18 eV for Si (7%; 6 molecules; 0.11 eV in the final-state part alone), 0.05 eV for C (1%; 10 molecules; 0.03 eV in the final-state part alone), 0.03 eV for O (2%; 8 molecules; 0.05 eV in the final-state part alone), 0.07 eV for As (3%; 3 molecules; 0.03 eV in the final-state part alone) and 0.04 eV for Ga (2%; 4 molecules; 0.29 eV in the final-state part alone). In tests on a few insulators and semiconductors, a line moved by 0.03 eV on average and 0.16 at most with the holes twice as far apart, at the same coverage (21 holes, in PBEsol); by 0.03 eV on average and 0.10 at most with a thicker slab (9 holes, in PBEsol); by 0.01 eV on average and 0.08 at most with a finer k-mesh (15 holes, in PBEsol); by 0.03 eV on average and 0.13 at most with a cutoff of 600 eV and exact projectors (9 holes, in r²SCAN). Between our thin slabs of one compound, the distance of the substrate's own lines from each other varies by up to about 0.4 eV (0.7 in SrTiO₃). No shift of a surface species from a free molecule was checked against measurements, and such a one also has the error of the face's vacuum level. The lines are for this coverage, and include the field of the species in the other cells. In three PBEsol tests outside metals, a quarter of the coverage moved a line by 0.14 to 0.37 eV, or 14 to 27% of the species' change to the vacuum level. A line also depends on its structure: bonds 0.02 Å shorter moved one molecule's Hf 4f by 0.22 eV.", "substrate": {"about": "Its own lines are of a hole on one atom near the clean slab's middle, which is only 5 Å under its outermost atoms, moved by their initial-state shifts to the mean of that element's atoms there.", "binding_energy_eV": {"Ga 2p3/2": {"r²SCAN": 1121.82, "HSE06": 1121.91, "PBEsol": 1121.65}, "As 3d5/2": {"r²SCAN": 45.8, "HSE06": 45.9, "PBEsol": 45.85}}, "electronic_permittivity_in_the_slab's_middle_in_r²SCAN": 10.1, "change_of_the_vacuum_level_from_the_clean_face's_in_r²SCAN_eV": -0.13}, "lines": [{"line": "Si 2p3/2", "atom": "Si1", "which_is": "Si in C3H9Si, bonded to 3 C, and to O of the surface", "atoms_like_it_with_itself": 1, "bond_lengths_ang": {"C": [1.86, 1.87, 1.88], "surface O": [1.64]}, "height_over_the_clean_face's_outermost_heavy_atom_ang": 1.5, "binding_energy_eV": {"r²SCAN": 105.09, "HSE06": 105.12, "PBEsol": 105.05}, "shifts": [{"from": "free SiMe3(NMe2)'s Si bonded to N and 3 C", "eV": {"r²SCAN": -0.76, "HSE06": -0.76, "PBEsol": -0.81}, "initial-state_part_in_r²SCAN_eV": 0.38, "final-state_part_in_r²SCAN_eV": -1.14}], "in_r²SCAN": {"bader_charge_without_and_with_the_hole_e": [2.92, 2.25], "species'_gain_of_bader_electrons_with_the_hole": 0.24, "correction_for_the_hole's_images_already_included_eV": 2.83}}, {"line": "C 1s", "atom": "C2", "which_is": "C in C3H9Si, bonded to 3 H and Si", "atoms_like_it_with_itself": 3, "bond_lengths_ang": {"H": [1.09, 1.09, 1.09], "Si": [1.87]}, "height_over_the_clean_face's_outermost_heavy_atom_ang": 2.0, "binding_energy_eV": {"r²SCAN": 288.6, "HSE06": 288.63, "PBEsol": 288.61}, "shifts": [{"from": "free SiMe3(NMe2)'s C bonded to 3 H and Si", "eV": {"r²SCAN": -1.08, "HSE06": -1.07, "PBEsol": -1.13}, "initial-state_part_in_r²SCAN_eV": 0.12, "final-state_part_in_r²SCAN_eV": -1.2}], "in_r²SCAN": {"bader_charge_without_and_with_the_hole_e": [-0.79, -1.41], "species'_gain_of_bader_electrons_with_the_hole": 0.09, "range_of_the_like_atoms'_initial-state_shifts_from_this_one_eV": [-0.02, 0.27], "correction_for_the_hole's_images_already_included_eV": 2.89}}, {"line": "O 1s", "atom": "O3", "which_is": "surface O bonded to Ga, and to Si of the species", "atoms_like_it_with_itself": 1, "bond_lengths_ang": {"Ga": [1.8], "species Si": [1.64]}, "height_over_the_clean_face's_outermost_heavy_atom_ang": -0.1, "binding_energy_eV": {"r²SCAN": 534.96, "HSE06": 534.92, "PBEsol": 535.03}, "in_r²SCAN": {"bader_charge_without_and_with_the_hole_e": [-1.47, -0.87], "correction_for_the_hole's_images_already_included_eV": 2.55}}], "agreement_of_the_functionals": {"shifts_whose_sign_they_agree_on": 2, "shifts_whose_sign_they_disagree_on": 0, "their_mean_span": "0.06 eV, or 6% of the shifts' mean size"}, "clean_face's_top_atoms'_binding_energies_in_r²SCAN_eV": ["O bonded to H and Ga, 0.0 Å deep: 535.69"], "structure": {"about": "In Å, with z along the outward normal. The atoms with lines are numbered, and the rest of the species and the slab's nearest atoms follow.", "cell_ang": [[11.98, 0.0, 0.0], [0.0, 11.295, 0.0], [0.0, 0.0, 25.0]], "atoms": ["Si1 0.00 0.00 0.00", "C2 0.95 1.52 0.52", "O3 -0.09 -0.10 -1.63", "H 0.49 2.44 0.15", "H 0.99 1.60 1.61", "H 1.97 1.48 0.15", "C -1.74 0.09 0.69", "H -1.75 0.14 1.78", "H -2.32 -0.79 0.40", "H -2.25 0.98 0.32", "C 0.85 -1.53 0.64", "H 0.38 -2.44 0.26", "H 0.82 -1.57 1.73", "H 1.90 -1.53 0.34", "Ga -0.09 1.10 -2.97", "H -3.85 0.12 -0.83", "H 1.91 -2.16 -1.91", "H 1.90 3.44 -1.87", "H -2.11 -2.21 -1.87", "O -8.00 0.08 -1.47", "O -4.44 -0.01 -1.58", "H -2.08 3.42 -1.85", "As 1.90 2.52 -3.06", "As -0.11 -0.23 -5.02", "H 0.75 5.68 -1.05", "H -7.09 -0.01 -1.18", "As -2.11 2.50 -3.04"]}, "run_times": ["the ground state of a slab in VASP, in PBEsol and then r²SCAN, with its answer to a field (108 atoms): 1,117 s on 16 vCPUs (AMD EPYC).", "the ground state of a slab in VASP, in PBEsol and then r²SCAN and then HSE06 (108 atoms): 1,761 s on 16 vCPUs (AMD EPYC).", "a core hole of a slab in VASP, in PBEsol and then r²SCAN, 3 runs (108 atoms): 511 to 732 s each on 16 vCPUs (AMD EPYC).", "a core hole of a slab in VASP, in PBEsol and then r²SCAN and then HSE06, 3 runs (108 atoms): 997 to 1,187 s each on 16 vCPUs (AMD EPYC, Intel Xeon)."]}